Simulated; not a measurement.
{"formula": "K2HfTiO5", "space_group": "Cmc2_1", "property": "effective masses", "method": {"name": "r²SCAN without spin–orbit coupling or phonons, as the bare bands' conductivity masses, averaged over each edge's carriers at 300 K", "program": "The DFT code and BoltzTraP2 26.3.1"}, "notes": ["A carrier's mass is the harmonic mean over directions.", "The distance to the next band is the least at one k-point, among the states within 0.1 eV of the edge.", "Values are capped at 50 mₑ. A heavier mass is only rough, and the interpolation's noise can make it far too light.", "Coordinates of k are in the reciprocal axes of the conventional cell.", "The remaining notes are on the crystal's structure and ground state.", "In a wide-gap oxide of Ti, V, Nb, Ta, Mo or W, the gap in r²SCAN is typically 0 to 15% below the measured edge of absorption, by our tests."], "caution": "Some of these results are doubtful; see the notes after them.", "structure": {"cell": {"a": 3.284, "b": 12.746, "c": 13.012}, "sites": [["K", "4a", 0, 0.0739, 0], ["K", "4a", 0, 0.1694, 0.3837], ["Hf", "4a", 0, 0.2226, 0.6504], ["Ti", "4a", 0, 0.4819, 0.2324], ["O", "4a", 0, 0.0499, 0.6624], ["O", "4a", 0, 0.2753, 0.0489], ["O", "4a", 0, 0.317, 0.2481], ["O", "4a", 0, 0.3755, 0.6833], ["O", "4a", 0, 0.4936, 0.8627]], "relaxed_in": "r²SCAN", "starting_structure": "a calculated one from the Alexandria database"}, "values": {"electron_mass_mₑ": 10, "electron_masses_by_direction_mₑ": {"along b": 6.1, "along a": 7.6, "along c": "over 50"}, "electron_density_of_states_mass_mₑ": 14, "effective_density_of_conduction_states_at_300_K_per_cm3": 1.4e+21, "conduction_bottom_at": "near k = (0.12, 0, 0)", "distance_to_the_next_conduction_band_eV": 0.0, "hole_mass_mₑ": 8.5, "hole_masses_by_direction_mₑ": {"along a": 5.8, "along c": 7.0, "along b": 28}, "hole_density_of_states_mass_mₑ": 16, "effective_density_of_valence_states_at_300_K_per_cm3": 1.6e+21, "valence_top_at": "near k = (0.17, 1, 0)", "distance_to_the_next_valence_band_eV": 0.0}, "ground_state": {"method": "r²SCAN", "program": "dft", "energy_above_hull_meV_per_atom": 62, "magnetic_order": "none"}, "notes_on_the_results": {"notes": ["Electrons, whose edge lies at a point near k = (0.12, 0, 0): 6.08 mₑ along b, 7.62 along a and 220 along c, with a harmonic mean of 9.99. Their density-of-states mass, with all bands and valleys, is 14.4 mₑ. At the edge's own wavevector, the next band lies 0.01 eV higher. Among the states within 0.1 eV of the edge, that vertical distance falls to zero."], "on_the_method": {"known_error": "We have no test on bands as narrow as its electrons' and holes', whose masses depend strongly on the functional, and whose real carriers often hop as small polarons."}}, "run_times": {"this_property": ["r²SCAN single point with band energies, 5 runs (18 atoms, 48 k-points): from 18 s (bands at 54 k-points) to 76 s (bands at 320 k-points) on 16 vCPUs (Intel Xeon), summing to 3.6 min.", "r²SCAN single point with band energies (18 atoms, 48 k-points, bands at 1 k-point): 23 s on 4 vCPUs (Intel Xeon).", "BoltzTraP2, band interpolation and Boltzmann transport (18 atoms, 8 bands, 320 irreducible k-points): 7 s on 4 vCPUs (AMD EPYC).", "Together these used 60 vCPU-minutes."]}}